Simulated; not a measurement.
{"formula": "Bi6HfO8(PO4)2", "space_group": "C2", "property": "self-trapping of a carrier as a small polaron", "of": {"carrier": "electron"}, "method": {"name": "r²SCAN supercell at one k-point, searched from several distortions in PBEsol, with the carrier's self-interaction avoided by taking its energy from an orbital of the distorted, neutral cell and its forces from a run with a twentieth of it, and corrected for the cell's size", "program": "VASP 6.6.1, with our DFT code for the permittivities, and pydefect 0.10.1 for the correction", "known_error": "In 34 cases in oxides and halides, of which only three were free holes, it agreed with measurement on whether a carrier traps itself."}, "notes": ["A starting distortion around a single atom was calculated for Bi, and for no other element.", "The values leave out spin–orbit coupling.", "The remaining notes are on the crystal's structure and ground state.", "With spin–orbit coupling a gap in r²SCAN is usually too narrow, so it needn't be nearer the real one than the gap without."], "values": {"trapping_energy_eV": 0.0}, "structure": {"cell": {"a": 15.581, "b": 5.458, "c": 11.429, "beta": 132.78}, "sites": [["Bi", "4c", 0.0089, 0, 0.3503], ["Bi", "4c", 0.1654, 0.4974, 0.6786], ["Bi", "4c", 0.1799, 0.5556, 0.0174], ["Hf", "2a", 0, 0.9827, 0], ["P", "4c", 0.1326, 0.4794, 0.2774], ["O", "2b", 0, 0.2493, 0.5], ["O", "2b", 0, 0.7638, 0.5], ["O", "4c", 0.0507, 0.6972, 0.166], ["O", "4c", 0.0683, 0.2427, 0.172], ["O", "4c", 0.1383, 0.4644, 0.4144], ["O", "4c", 0.1465, 0.7367, 0.8189], ["O", "4c", 0.1474, 0.2304, 0.8142], ["O", "4c", 0.1529, 0.9294, 0.058], ["O", "4c", 0.2486, 0.5017, 0.318]], "relaxed_in": "r²SCAN", "starting_structure": "a guess, made by putting other elements into another crystal's structure, and relaxing or resizing it with learned potentials"}, "ground_state": {"method": "r²SCAN", "program": "our DFT code", "energy_above_hull_meV_per_atom": 0, "magnetic_order": "none"}, "notes_on_the_results": {"notes": ["The supercell has 75 atoms, and its images lie 11.3 Å apart. In that cell, at one mean-value k-point, away from Γ, VASP relaxed five starting distortions with PBEsol, and then with r²SCAN the lowest that stayed localised and the likeliest that didn't. In r²SCAN, at that k-point, the undistorted cell's lowest empty orbital is 69% on Bi and 30% on O, counting only what lies within spheres about the atoms, which would miss much of it if it is s-like. The electron's level is the energy of the lowest empty orbital of the distorted, neutral cell.", "A localised electron is only metastable, and costs 0.08 eV more than a free one at the conduction-band bottom. So the trapping energy is given as 0, though that cost is within this method's error. Its level lies 0.88 eV below that edge, and the distortion costs 0.96 eV.", "55% of its orbital is on one Bi, with 7% on one O nearby. The Bi's 5 bonds to O, of 2.21 to 2.65 Å, change by between −0.09 and +0.21 Å.", "These energies already include pydefect's correction for the cell's small size, mostly for the ions' polarisation beyond it. It lowers the electron's energy by 0.34 eV and deepens its level by 0.68 eV, but those parts depend on the supercell, and only the totals belong to the crystal. The correction uses a high-frequency permittivity of 4.3 to 4.9 by axis, and a static permittivity of 19 to 47 by axis.", "The remaining notes are on the crystal's structure and ground state.", "Without spin–orbit coupling, a wide gap in r²SCAN of an oxide of Bi is typically within about 10% of the measured edge of absorption."]}, "run_times": {"this_property": ["Our DFT code, r²SCAN single point (25 atoms, 24 k-points): 18 s on 4 vCPUs (AMD EPYC).", "Our DFT code, r²SCAN DFPT Γ-point phonons, permittivity and Born charges with their ground state (25 atoms, 24 k-points, further k-points of its own for the field's response): 1.8 min on 16 vCPUs (AMD EPYC).", "Our DFT code, r²SCAN DFPT Γ-point phonons with their ground state (25 atoms, 120 k-points): 4.3 min on 16 vCPUs (AMD EPYC).", "pydefect, finite-size charge corrections, 4 runs: 2 to 5 s each on 4 vCPUs, summing to 15 s."]}}